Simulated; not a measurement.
{"formula": "EuCrTeO6", "space_group": "P-31c", "property": "electric field gradients and quadrupole couplings", "method": {"name": "r²SCAN", "program": "dft", "known_error": "In our tests on 74 crystals, none a known magnet or with a U, 83 quadrupole couplings lay typically 10% from the measured ones, but small ones can be far off, and in four salts with nearly degenerate d orbitals Fe's Mössbauer splittings were mostly 1.6 to 3 times too large."}, "notes": ["The gradients are for atoms at rest. Vzz is the tensor's principal value of largest size. A coupling is the size of eQVzz/h, for the isotope's tabulated quadrupole moment Q (Stone, IAEA, INDC(NDS)-0833, 2021).", "Spin–orbit coupling is left out, which can move the gradients at and beside Eu and Te. In our tests it moved some heavy elements' by next to nothing, and Bi's in Bi₂Se₃ by over half.", "The remaining notes are on the crystal's structure and ground state.", "r²SCAN puts Eu's filled 4f levels too high, which narrows the gap of a compound of divalent Eu or closes it, and its volume can be 5% too small. It also binds trivalent Eu too weakly, by about 0.6 eV for each Eu atom beyond its usual error, in our test against measurement.", "Beside the open 4f shell of trivalent Ce, Eu or Yb, the gap in r²SCAN usually opens at the 4f levels, and was 4 to 8 times too narrow in our tests on five oxides.", "r²SCAN can choose the wrong magnetic order, or give one to a crystal that really has none."], "caution": "The crystal's structure or ground state is in some doubt; see the notes after the results.", "structure": {"cell": {"a": 5.128, "c": 10.121}, "sites": [["Eu", "2b", 0, 0, 0], ["Cr", "2c", "1/3", "2/3", 0.25], ["Te", "2d", "2/3", "1/3", 0.25], ["O", "12i", 0.0053, 0.3721, 0.6438]], "relaxed_in": "r²SCAN", "starting_structure": "a calculated one from the Materials Project"}, "values": {"sites": {"Eu": {"Vzz_1e21_V_per_m2": null}, "Cr": {"Vzz_1e21_V_per_m2": 0.4, "asymmetry": 0.04, "isotope": "53Cr", "quadrupole_coupling_size_MHz": 1.43, "highest_NQR_line_MHz": 0.717}, "Te": {"Vzz_1e21_V_per_m2": 3.02, "asymmetry": 0.04}, "O": {"Vzz_1e21_V_per_m2": 9.35, "asymmetry": 0.65, "Vzz_axis": "towards a neighbouring Te", "isotope": "17O", "quadrupole_coupling_size_MHz": 5.79, "highest_NQR_line_MHz": 1.62}}}, "ground_state": {"method": "r²SCAN", "program": "dft", "energy_above_hull_meV_per_atom": 0, "magnetic_order": "ferromagnetic", "kind_of_order_is_decided_in_this_method": false}, "notes_on_the_results": {"notes": ["In 10²¹ V/m², Vzz comes out as −8.61 (asymmetry 0.69) at Eu. That isn't given as a value, since the f shell isn't half full, and this calculation can't be relied on for which of its orbitals are filled.", "By Löwdin's projections, O's p orbital along the axis of Vzz holds 1.51 electrons, and the two across it 1.75 each on average. These counts move charge from anions to cations, so they compare only between sites with like neighbours, and to about 0.03 electron. In our tests such counts followed large changes of a gradient, but not always those of about 10%.", "The gradients are those of the magnetic state, whose order, uneven filling of the orbitals or slight distortion can give a site a gradient or an asymmetry that the structure's symmetry forbids. Where it makes a site's atoms differ, the largest is given. Vzz runs from +9.05 to +9.35 at O. An NQR line leaves out the hyperfine field of that order, which would split it.", "The remaining notes are on the crystal's structure and ground state.", "Learned potentials relaxed some other structures of this formula and put them higher, and DFT didn't calculate them, so one may still be lower.", "Its Eu has a moment of about 6 μB, which marks it as trivalent, or nearly so. The real trivalent ion has no moment in its ground state, since its orbital moment, which is left out here, cancels its spin. r²SCAN also puts its one empty majority-spin 4f level at or just above the Fermi level, which closes any real gap or makes it far too narrow.", "The magnetic order is undecided, since the lowest states are too close to rank with confidence.", "A distortion to a lower symmetry strains the crystal by up to 0.3%, which is averaged out in the structure that is given."]}, "run_times": {"this_property": ["r²SCAN single point with electric field gradients (18 atoms, 882 k-points, spin-polarised): 16 min on 32 vCPUs (Intel Xeon).", "r²SCAN single point with electric field gradients (18 atoms, 384 k-points, spin-polarised): 16 min on 16 vCPUs (AMD EPYC).", "r²SCAN single point (18 atoms, 384 k-points, spin-polarised): 19 min on 16 vCPUs (AMD EPYC).", "Together these used 18 vCPU-hours."]}}